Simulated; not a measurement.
{"formula": "CdCl2", "space_group": "P-3m1", "property": "spin–orbit splittings at the band edges", "method": {"name": "r²SCAN with spin–orbit coupling", "program": "dft", "known_error": "In our tests on 11 semiconductors with no atom heavier than tellurium, r²SCAN's split-off energies were typically 5% under the measured ones (in Carrier and Wei, arXiv:cond-mat/0403409), while its gaps are usually too narrow, and its spin splittings have had only one test against measurement (Sakano et al., arXiv:1205.3005)."}, "notes": ["The bands, and so the gap, were made self-consistent with spin–orbit coupling, with no atom moved.", "The crystal has an inversion, which with time reversal keeps every level twofold, so no band's spins are split.", "The remaining notes are on the crystal's structure and ground state.", "The gap of a halide in r²SCAN+rVV10 is typically 25 to 35% too narrow, by our tests."], "values": {"r²SCAN_gap_without_the_coupling_eV": 4.25, "r²SCAN_gap_with_the_coupling_eV": 4.23, "valence_top_at": "A", "conduction_bottom_at": "Γ", "valence_spin_splitting_meV": 0, "valence_spin_splitting_coefficient_α_eV_Å": 0, "conduction_spin_splitting_meV": 0, "conduction_spin_splitting_coefficient_α_eV_Å": 0}, "measured": ["Measured on CdCl2 (R-3m): band gap 6.4 eV (single crystal, near-normal-incidence reflectance).", "Measured on CdCl2 (phase not stated): band gap 6.7 eV (35 K, approximate, onset of interband transition above exciton peak, reflectance)."], "structure": {"cell": {"a": 3.829, "c": 5.827}, "sites": [["Cd", "1a", 0, 0, 0], ["Cl", "2d", "1/3", "2/3", 0.2469]], "relaxed_in": "r²SCAN+rVV10", "starting_structure": "a calculated one from the Materials Project"}, "ground_state": {"method": "r²SCAN+rVV10", "program": "dft", "energy_above_hull_meV_per_atom": 0, "magnetic_order": "none"}, "notes_on_the_results": {"notes": ["Without the coupling, neither edge is a threefold level that lies clear of the other bands, so no split-off energy is given.", "The remaining notes are on the crystal's structure and ground state.", "The crystal's relaxation began in space group C2/m with 3 atoms in the primitive cell, and ended within 0.03 Å of the higher symmetry of space group P-3m1."]}, "run_times": {"this_property": ["r²SCAN single point, 2 runs (3 atoms): 5 s (128 k-points) and 9 s (576 k-points) on 4 vCPUs (Intel Xeon).", "r²SCAN single point with band energies, 2 runs (3 atoms, 128 k-points): 5 s (bands at 35 k-points) and 8 s (bands at 232 k-points) on 4 vCPUs (Intel Xeon).", "r²SCAN+SOC single point with band energies (3 atoms, 128 k-points, with a search for the band edges over many further k-points): 20 s on 4 vCPUs (Intel Xeon).", "Together these used 3.1 vCPU-minutes."]}}